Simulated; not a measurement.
{"formula": "Ba3NbF10", "space_group": "Cmcm", "property": "shifts of the vibrations at Γ with pressure", "method": {"name": "harmonic modes at Γ, from force constants by displacements in r²SCAN, in cells with 2% less and more volume, with the shape and atoms relaxed, in the same magnetic order", "program": "The DFT code, with our own scripts for the modes and their slopes", "known_error": "We haven't tested a magnet's slopes against measurement, but in 14 insulators without moments, half of 62 measured slopes, all under 10 cm⁻¹ per GPa, were met within 0.4."}, "notes": ["A Grüneisen parameter is −d ln ν/d ln V, and a slope is that times the frequency over the bulk modulus, both at zero pressure and 0 K.", "In our tests, two codes' Grüneisen parameters differed by up to 0.15 for lines above 170 cm⁻¹, and mostly by up to 0.4 for those from 90 to 150, and none under 90 was compared. For a line near 90 cm⁻¹ that pressure softens fast, they were −5.9 and −4.4.", "Polar modes are taken at their transverse frequencies.", "The remaining notes are on the crystal's structure and ground state.", "r²SCAN can choose the wrong magnetic order, or give one to a crystal that really has none."], "caution": "The crystal's structure or ground state is in some doubt; see the notes after the results.", "values": {"highest_mode_slope_cm-1_per_GPa": 5.1, "highest_mode_gruneisen_parameter": 0.63, "least_gruneisen_parameter_of_modes_from_50_cm-1": -0.1, "modes": [{"frequency_cm-1": 53, "symmetry": "B2g", "allowed_in": "Raman", "gruneisen_parameter": 5.4, "slope_cm-1_per_GPa": 4.2, "kinetic_energy_and_motion": "Ba 79%, F 21%"}, {"frequency_cm-1": 54, "symmetry": "B1u", "allowed_in": "infrared", "gruneisen_parameter": 4.8, "slope_cm-1_per_GPa": 3.8, "kinetic_energy_and_motion": "F 93%; turns NbF₈ groups"}, {"frequency_cm-1": 54, "symmetry": "B1g", "allowed_in": "Raman", "gruneisen_parameter": -0.1, "slope_cm-1_per_GPa": -0.1, "kinetic_energy_and_motion": "Ba 86%"}, {"frequency_cm-1": 71, "symmetry": "B3u", "allowed_in": "infrared", "gruneisen_parameter": 2.0, "slope_cm-1_per_GPa": 2.1, "kinetic_energy_and_motion": "Ba 77%, F 17%"}, {"frequency_cm-1": 73, "symmetry": "Au", "allowed_in": "neither Raman nor infrared", "gruneisen_parameter": 3.5, "slope_cm-1_per_GPa": 3.8, "kinetic_energy_and_motion": "Ba 79%, F 21%"}, {"frequency_cm-1": 75, "symmetry": "B3g", "allowed_in": "Raman", "gruneisen_parameter": 3.4, "slope_cm-1_per_GPa": 3.8, "kinetic_energy_and_motion": "F 46%, Ba 37%, Nb 17%; shifts NbF₈ groups"}, {"frequency_cm-1": 80, "symmetry": "B1g", "allowed_in": "Raman", "gruneisen_parameter": 1.7, "slope_cm-1_per_GPa": 2.1, "kinetic_energy_and_motion": "Ba 71%, F 24%"}, {"frequency_cm-1": 81, "symmetry": "Ag", "allowed_in": "Raman", "gruneisen_parameter": 1.5, "slope_cm-1_per_GPa": 1.8, "kinetic_energy_and_motion": "Ba 67%, F 19%"}, {"frequency_cm-1": 86, "symmetry": "B2u", "allowed_in": "infrared", "gruneisen_parameter": 1.6, "slope_cm-1_per_GPa": 2.0, "kinetic_energy_and_motion": "Ba 93%"}, {"frequency_cm-1": 87, "symmetry": "B3g", "allowed_in": "Raman", "gruneisen_parameter": 1.6, "slope_cm-1_per_GPa": 2.1, "kinetic_energy_and_motion": "Ba 62%, F 25%"}, {"frequency_cm-1": 90, "symmetry": "B1u", "allowed_in": "infrared", "gruneisen_parameter": 2.5, "slope_cm-1_per_GPa": 3.3, "kinetic_energy_and_motion": "Ba 82%, F 15%"}, {"frequency_cm-1": 95, "symmetry": "Ag", "allowed_in": "Raman", "gruneisen_parameter": 1.7, "slope_cm-1_per_GPa": 2.4, "kinetic_energy_and_motion": "Ba 80%"}, {"frequency_cm-1": 99, "symmetry": "B1g", "allowed_in": "Raman", "gruneisen_parameter": 1.6, "slope_cm-1_per_GPa": 2.3, "kinetic_energy_and_motion": "Ba 96%"}, {"frequency_cm-1": 106, "symmetry": "B3g", "allowed_in": "Raman", "gruneisen_parameter": 4.6, "slope_cm-1_per_GPa": 7.1, "kinetic_energy_and_motion": "F 83%; turns NbF₈ groups"}, {"frequency_cm-1": 108, "symmetry": "B2u", "allowed_in": "infrared", "gruneisen_parameter": 2.5, "slope_cm-1_per_GPa": 4.0, "kinetic_energy_and_motion": "Ba 41%, F 36%, Nb 23%"}, {"frequency_cm-1": 114, "symmetry": "B3u", "allowed_in": "infrared", "gruneisen_parameter": 1.6, "slope_cm-1_per_GPa": 2.7, "kinetic_energy_and_motion": "Ba 65%, F 31%"}, {"frequency_cm-1": 115, "symmetry": "B1u", "allowed_in": "infrared", "gruneisen_parameter": 2.7, "slope_cm-1_per_GPa": 4.6, "kinetic_energy_and_motion": "F 44%, Ba 39%, Nb 17%"}, {"frequency_cm-1": 123, "symmetry": "Ag", "allowed_in": "Raman", "gruneisen_parameter": 3.4, "slope_cm-1_per_GPa": 6.1, "kinetic_energy_and_motion": "Ba 52%, F 32%, Nb 16%"}, {"frequency_cm-1": 131, "symmetry": "B3u", "allowed_in": "infrared", "gruneisen_parameter": 2.8, "slope_cm-1_per_GPa": 5.5, "kinetic_energy_and_motion": "F 70%, Ba 18%"}, {"frequency_cm-1": 135, "symmetry": "B1g", "allowed_in": "Raman", "gruneisen_parameter": 1.7, "slope_cm-1_per_GPa": 3.3, "kinetic_energy_and_motion": "F 50%, Ba 28%, Nb 22%"}, {"frequency_cm-1": 136, "symmetry": "Au", "allowed_in": "neither Raman nor infrared", "gruneisen_parameter": 2.4, "slope_cm-1_per_GPa": 4.8, "kinetic_energy_and_motion": "F 83%, Ba 17%; turns NbF₈ groups"}, {"frequency_cm-1": 136, "symmetry": "B2g", "allowed_in": "Raman", "gruneisen_parameter": 2.6, "slope_cm-1_per_GPa": 5.3, "kinetic_energy_and_motion": "F 86%; turns NbF₈ groups"}, {"frequency_cm-1": 137, "symmetry": "B2u", "allowed_in": "infrared", "gruneisen_parameter": 1.7, "slope_cm-1_per_GPa": 3.4, "kinetic_energy_and_motion": "Ba 87%"}, {"frequency_cm-1": 143, "symmetry": "B3g", "allowed_in": "Raman", "gruneisen_parameter": 1.9, "slope_cm-1_per_GPa": 4.0, "kinetic_energy_and_motion": "Ba 81%, F 16%"}, {"frequency_cm-1": 145, "symmetry": "B1g", "allowed_in": "Raman", "gruneisen_parameter": 2.7, "slope_cm-1_per_GPa": 5.9, "kinetic_energy_and_motion": "F 72%, Nb 20%"}, {"frequency_cm-1": 154, "symmetry": "B3u", "allowed_in": "infrared", "gruneisen_parameter": 1.8, "slope_cm-1_per_GPa": 4.2, "kinetic_energy_and_motion": "Ba 68%, F 27%"}, {"frequency_cm-1": 155, "symmetry": "Ag", "allowed_in": "Raman", "gruneisen_parameter": 1.6, "slope_cm-1_per_GPa": 3.6, "kinetic_energy_and_motion": "Ba 91%"}, {"frequency_cm-1": 158, "symmetry": "B2u", "allowed_in": "infrared", "gruneisen_parameter": 1.5, "slope_cm-1_per_GPa": 3.5, "kinetic_energy_and_motion": "F 89%; bends NbF₈ groups"}, {"frequency_cm-1": 163, "symmetry": "B2g", "allowed_in": "Raman", "gruneisen_parameter": 2.1, "slope_cm-1_per_GPa": 5.2, "kinetic_energy_and_motion": "F 97%"}, {"frequency_cm-1": 169, "symmetry": "Au", "allowed_in": "neither Raman nor infrared", "gruneisen_parameter": 2.1, "slope_cm-1_per_GPa": 5.3, "kinetic_energy_and_motion": "F 99%; bends NbF₈ groups"}, {"frequency_cm-1": 170, "symmetry": "Ag", "allowed_in": "Raman", "gruneisen_parameter": 2.36, "slope_cm-1_per_GPa": 5.9, "kinetic_energy_and_motion": "F 98%; bends NbF₈ groups"}, {"frequency_cm-1": 183, "symmetry": "B1u", "allowed_in": "infrared", "gruneisen_parameter": 2.06, "slope_cm-1_per_GPa": 5.6, "kinetic_energy_and_motion": "F 93%"}, {"frequency_cm-1": 189, "symmetry": "B2g", "allowed_in": "Raman", "gruneisen_parameter": 1.96, "slope_cm-1_per_GPa": 5.5, "kinetic_energy_and_motion": "F 97%"}, {"frequency_cm-1": 214, "symmetry": "Au", "allowed_in": "neither Raman nor infrared", "gruneisen_parameter": 2.19, "slope_cm-1_per_GPa": 6.9, "kinetic_energy_and_motion": "F 99%"}, {"frequency_cm-1": 223, "symmetry": "B2g", "allowed_in": "Raman", "gruneisen_parameter": 1.96, "slope_cm-1_per_GPa": 6.5, "kinetic_energy_and_motion": "F 100%"}, {"frequency_cm-1": 224, "symmetry": "Au", "allowed_in": "neither Raman nor infrared", "gruneisen_parameter": 1.63, "slope_cm-1_per_GPa": 5.4, "kinetic_energy_and_motion": "F 98%; bends NbF₈ groups"}, {"frequency_cm-1": 225, "symmetry": "B3u", "allowed_in": "infrared", "gruneisen_parameter": 1.97, "slope_cm-1_per_GPa": 6.6, "kinetic_energy_and_motion": "F 92%"}, {"frequency_cm-1": 226, "symmetry": "B1g", "allowed_in": "Raman", "gruneisen_parameter": 1.66, "slope_cm-1_per_GPa": 5.6, "kinetic_energy_and_motion": "F 92%"}, {"frequency_cm-1": 232, "symmetry": "B2u", "allowed_in": "infrared", "gruneisen_parameter": 1.28, "slope_cm-1_per_GPa": 4.4, "kinetic_energy_and_motion": "F 88%"}, {"frequency_cm-1": 232, "symmetry": "B1u", "allowed_in": "infrared", "gruneisen_parameter": 2.11, "slope_cm-1_per_GPa": 7.2, "kinetic_energy_and_motion": "F 94%"}, {"frequency_cm-1": 236, "symmetry": "B2g", "allowed_in": "Raman", "gruneisen_parameter": 1.92, "slope_cm-1_per_GPa": 6.7, "kinetic_energy_and_motion": "F 100%"}, {"frequency_cm-1": 243, "symmetry": "B3g", "allowed_in": "Raman", "gruneisen_parameter": 1.98, "slope_cm-1_per_GPa": 7.1, "kinetic_energy_and_motion": "F 97%"}, {"frequency_cm-1": 253, "symmetry": "B1u", "allowed_in": "infrared", "gruneisen_parameter": 0.41, "slope_cm-1_per_GPa": 1.5, "kinetic_energy_and_motion": "F 100%; bends NbF₈ groups"}, {"frequency_cm-1": 262, "symmetry": "Ag", "allowed_in": "Raman", "gruneisen_parameter": 1.37, "slope_cm-1_per_GPa": 5.3, "kinetic_energy_and_motion": "F 85%"}, {"frequency_cm-1": 265, "symmetry": "B1g", "allowed_in": "Raman", "gruneisen_parameter": 1.37, "slope_cm-1_per_GPa": 5.4, "kinetic_energy_and_motion": "F 98%"}, {"frequency_cm-1": 267, "symmetry": "B3u", "allowed_in": "infrared", "gruneisen_parameter": 1.13, "slope_cm-1_per_GPa": 4.5, "kinetic_energy_and_motion": "F 99%; bends NbF₈ groups"}, {"frequency_cm-1": 270, "symmetry": "B1g", "allowed_in": "Raman", "gruneisen_parameter": 1.17, "slope_cm-1_per_GPa": 4.7, "kinetic_energy_and_motion": "F 98%; bends NbF₈ groups"}, {"frequency_cm-1": 276, "symmetry": "Au", "allowed_in": "neither Raman nor infrared", "gruneisen_parameter": 1.38, "slope_cm-1_per_GPa": 5.7, "kinetic_energy_and_motion": "F 100%; stretches Nb–F antisymmetrically"}, {"frequency_cm-1": 278, "symmetry": "B3g", "allowed_in": "Raman", "gruneisen_parameter": 0.95, "slope_cm-1_per_GPa": 3.9, "kinetic_energy_and_motion": "F 98%; bends NbF₈ groups"}, {"frequency_cm-1": 279, "symmetry": "B2u", "allowed_in": "infrared", "gruneisen_parameter": 1.26, "slope_cm-1_per_GPa": 5.2, "kinetic_energy_and_motion": "F 96%"}, {"frequency_cm-1": 284, "symmetry": "B2u", "allowed_in": "infrared", "gruneisen_parameter": 0.2, "slope_cm-1_per_GPa": 0.8, "kinetic_energy_and_motion": "F 73%, Nb 27%; bends NbF₈ groups"}, {"frequency_cm-1": 289, "symmetry": "B1u", "allowed_in": "infrared", "gruneisen_parameter": 1.28, "slope_cm-1_per_GPa": 5.5, "kinetic_energy_and_motion": "F 97%; bends NbF₈ groups"}, {"frequency_cm-1": 291, "symmetry": "B3g", "allowed_in": "Raman", "gruneisen_parameter": 1.24, "slope_cm-1_per_GPa": 5.3, "kinetic_energy_and_motion": "F 98%; bends NbF₈ groups"}, {"frequency_cm-1": 291, "symmetry": "Ag", "allowed_in": "Raman", "gruneisen_parameter": 0.56, "slope_cm-1_per_GPa": 2.4, "kinetic_energy_and_motion": "F 91%; bends NbF₈ groups"}, {"frequency_cm-1": 294, "symmetry": "B2g", "allowed_in": "Raman", "gruneisen_parameter": 1.14, "slope_cm-1_per_GPa": 5.0, "kinetic_energy_and_motion": "F 100%; stretches Nb–F antisymmetrically"}, {"frequency_cm-1": 305, "symmetry": "B2u", "allowed_in": "infrared", "gruneisen_parameter": 0.87, "slope_cm-1_per_GPa": 3.9, "kinetic_energy_and_motion": "F 95%; bends NbF₈ groups"}, {"frequency_cm-1": 314, "symmetry": "B1u", "allowed_in": "infrared", "gruneisen_parameter": 0.43, "slope_cm-1_per_GPa": 2.0, "kinetic_energy_and_motion": "F 66%, Nb 34%; bends NbF₈ groups"}, {"frequency_cm-1": 317, "symmetry": "B3u", "allowed_in": "infrared", "gruneisen_parameter": 0.85, "slope_cm-1_per_GPa": 4.0, "kinetic_energy_and_motion": "F 69%, Nb 30%; bends NbF₈ groups"}, {"frequency_cm-1": 318, "symmetry": "B1g", "allowed_in": "Raman", "gruneisen_parameter": 1.0, "slope_cm-1_per_GPa": 4.7, "kinetic_energy_and_motion": "F 99%; bends NbF₈ groups"}, {"frequency_cm-1": 322, "symmetry": "B3g", "allowed_in": "Raman", "gruneisen_parameter": 0.47, "slope_cm-1_per_GPa": 2.2, "kinetic_energy_and_motion": "F 69%, Nb 30%; bends NbF₈ groups"}, {"frequency_cm-1": 327, "symmetry": "Ag", "allowed_in": "Raman", "gruneisen_parameter": 0.79, "slope_cm-1_per_GPa": 3.8, "kinetic_energy_and_motion": "F 93%; bends NbF₈ groups"}, {"frequency_cm-1": 336, "symmetry": "B1g", "allowed_in": "Raman", "gruneisen_parameter": 0.89, "slope_cm-1_per_GPa": 4.4, "kinetic_energy_and_motion": "F 95%; bends NbF₈ groups"}, {"frequency_cm-1": 344, "symmetry": "B1u", "allowed_in": "infrared", "gruneisen_parameter": 0.83, "slope_cm-1_per_GPa": 4.2, "kinetic_energy_and_motion": "F 100%; stretches Nb–F antisymmetrically"}, {"frequency_cm-1": 353, "symmetry": "Ag", "allowed_in": "Raman", "gruneisen_parameter": 0.85, "slope_cm-1_per_GPa": 4.4, "kinetic_energy_and_motion": "F 95%"}, {"frequency_cm-1": 354, "symmetry": "B3u", "allowed_in": "infrared", "gruneisen_parameter": 0.96, "slope_cm-1_per_GPa": 5.0, "kinetic_energy_and_motion": "F 98%; stretches Nb–F antisymmetrically"}, {"frequency_cm-1": 361, "symmetry": "B3g", "allowed_in": "Raman", "gruneisen_parameter": 0.9, "slope_cm-1_per_GPa": 4.8, "kinetic_energy_and_motion": "F 99%; stretches Nb–F antisymmetrically"}, {"frequency_cm-1": 365, "symmetry": "B2u", "allowed_in": "infrared", "gruneisen_parameter": 0.7, "slope_cm-1_per_GPa": 3.8, "kinetic_energy_and_motion": "F 99%; bends NbF₈ groups"}, {"frequency_cm-1": 371, "symmetry": "Ag", "allowed_in": "Raman", "gruneisen_parameter": 0.81, "slope_cm-1_per_GPa": 4.5, "kinetic_energy_and_motion": "F 95%"}, {"frequency_cm-1": 373, "symmetry": "B2g", "allowed_in": "Raman", "gruneisen_parameter": 0.64, "slope_cm-1_per_GPa": 3.5, "kinetic_energy_and_motion": "F 100%; bends NbF₈ groups"}, {"frequency_cm-1": 374, "symmetry": "Au", "allowed_in": "neither Raman nor infrared", "gruneisen_parameter": 0.63, "slope_cm-1_per_GPa": 3.5, "kinetic_energy_and_motion": "F 100%; bends NbF₈ groups"}, {"frequency_cm-1": 377, "symmetry": "B3u", "allowed_in": "infrared", "gruneisen_parameter": 0.7, "slope_cm-1_per_GPa": 3.9, "kinetic_energy_and_motion": "F 97%; bends NbF₈ groups"}, {"frequency_cm-1": 379, "symmetry": "B2u", "allowed_in": "infrared", "gruneisen_parameter": 0.89, "slope_cm-1_per_GPa": 5.0, "kinetic_energy_and_motion": "F 94%; stretches Nb–F antisymmetrically"}, {"frequency_cm-1": 386, "symmetry": "B1g", "allowed_in": "Raman", "gruneisen_parameter": 0.73, "slope_cm-1_per_GPa": 4.2, "kinetic_energy_and_motion": "F 95%"}, {"frequency_cm-1": 416, "symmetry": "B2u", "allowed_in": "infrared", "gruneisen_parameter": 0.94, "slope_cm-1_per_GPa": 5.8, "kinetic_energy_and_motion": "F 89%; stretches Nb–F antisymmetrically"}, {"frequency_cm-1": 422, "symmetry": "B3u", "allowed_in": "infrared", "gruneisen_parameter": 0.63, "slope_cm-1_per_GPa": 4.0, "kinetic_energy_and_motion": "F 73%, Nb 26%; stretches Nb–F antisymmetrically"}, {"frequency_cm-1": 425, "symmetry": "Ag", "allowed_in": "Raman", "gruneisen_parameter": 0.92, "slope_cm-1_per_GPa": 5.8, "kinetic_energy_and_motion": "F 86%; stretches Nb–F"}, {"frequency_cm-1": 432, "symmetry": "B1g", "allowed_in": "Raman", "gruneisen_parameter": 0.61, "slope_cm-1_per_GPa": 3.9, "kinetic_energy_and_motion": "F 62%, Nb 37%; stretches Nb–F antisymmetrically"}, {"frequency_cm-1": 459, "symmetry": "B1u", "allowed_in": "infrared", "gruneisen_parameter": 0.83, "slope_cm-1_per_GPa": 5.6, "kinetic_energy_and_motion": "F 71%, Nb 29%; stretches Nb–F antisymmetrically"}, {"frequency_cm-1": 469, "symmetry": "B3g", "allowed_in": "Raman", "gruneisen_parameter": 0.88, "slope_cm-1_per_GPa": 6.1, "kinetic_energy_and_motion": "F 69%, Nb 31%; stretches Nb–F antisymmetrically"}, {"frequency_cm-1": 546, "symmetry": "Ag", "allowed_in": "Raman", "gruneisen_parameter": 0.63, "slope_cm-1_per_GPa": 5.1, "kinetic_energy_and_motion": "F 96%; stretches Nb–F"}, {"frequency_cm-1": 546, "symmetry": "B2u", "allowed_in": "infrared", "gruneisen_parameter": 0.63, "slope_cm-1_per_GPa": 5.1, "kinetic_energy_and_motion": "F 97%; stretches Nb–F"}], "bulk_modulus_GPa": 67, "percent_change_of_axes_for_1_percent_of_volume": {"a": 0.33, "b": 0.4, "c": 0.27}}, "structure": {"cell": {"a": 10.992, "b": 13.168, "c": 6.066}, "sites": [["Ba", "4c", 0, 0.1127, 0.25], ["Ba", "8g", 0.2135, 0.3877, 0.25], ["Nb", "4c", 0, 0.6804, 0.25], ["F", "8e", 0.1387, 0, 0], ["F", "8f", 0, 0.3953, 0.0387], ["F", "8g", 0.1618, 0.5979, 0.25], ["F", "16h", 0.1172, 0.234, 0.5397]], "relaxed_in": "r²SCAN", "starting_structure": "a guess, made by putting other elements into another crystal's structure, and relaxing or resizing it with learned potentials"}, "ground_state": {"method": "r²SCAN", "program": "dft", "energy_above_hull_meV_per_atom": 0, "magnetic_order": "ferromagnetic", "kind_of_order_is_decided_in_this_method": false}, "notes_on_the_results": {"notes": ["A separate calculation of its harmonic spectrum, by frozen waves, found no imaginary mode at its own wavevectors.", "The remaining notes are on the crystal's structure and ground state.", "The magnetic order is undecided, since the lowest states are too close to rank with confidence.", "The gap depends on the order: in r²SCAN and on the same k-points, another state, with opposed spins and no net moment, has a gap that is 0.06 eV wider.", "Without a U, the gap in r²SCAN of a compound with moments on an open d shell can be several times too narrow."]}, "run_times": {"this_property": ["r²SCAN relaxation in a fixed cell, 6 runs (28 atoms, 90 k-points, spin-polarised): from 21 s (1 step) to 51 s (5 steps) on 16 vCPUs (AMD EPYC), summing to 3.8 min.", "r²SCAN finite-difference Γ-point phonons with their ground state, 3 runs (28 atoms, 48 k-points, spin-polarised): 5.2 to 11 min each on 16 vCPUs, summing to 27 min.", "Together these used 8.1 vCPU-hours."]}}